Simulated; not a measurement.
{"formula": "BiSbTe", "space_group": "Pnma", "property": "Bader charges", "method": {"name": "r²SCAN+rVV10, with Bader's analysis of the density", "program": "our DFT code", "known_error": "In our tests on over 100 crystals, our DFT code's and VASP's mean charges of an element differed by 0.01 e in the median, and by about 0.3 e at most, in perchlorates, where our DFT code's match a calculation with all the electrons."}, "notes": ["A Bader charge is not an oxidation state: in a salt it's usually smaller, and in an alloy it also counts how the atoms share the space.", "Our own script averages the atoms' charges, and gives any maximum of the density on a bond between two like atoms of a non-metal or metalloid to those atoms.", "Electrons between the atoms, as in an electride, count as an atom's unless the density has a maximum there.", "The values leave out spin–orbit coupling."], "caution": "The crystal's structure or ground state is in some doubt; see the notes after the results.", "structure": {"cell": {"a": 8.396, "b": 4.266, "c": 11.088}, "sites": [["Bi", "4c", 0.1492, 0.25, 0.2235], ["Sb", "4c", 0.1145, 0.25, 0.4924], ["Te", "4c", 0.085, 0.25, 0.8487]], "relaxed_in": "r²SCAN+rVV10", "starting_structure": "a calculated one from the Alexandria database"}, "values": {"mean_charges_e": {"Bi": 0.56, "Sb": -0.04, "Te": -0.52}, "mean_basin_volumes_Å3": {"Bi": 29.4, "Sb": 32.6, "Te": 37.3}}, "ground_state": {"method": "r²SCAN+rVV10", "program": "our DFT code", "energy_above_hull_meV_per_atom": 64, "magnetic_order": "none"}, "notes_on_the_results": {"notes": ["The remaining notes are on the crystal's structure and ground state.", "The ground state's bands, in r²SCAN+rVV10, touch or overlap only slightly, and that functional can close a real gap.", "Spin–orbit coupling takes the ground state's density of states at the Fermi level from 0.02 to 0.05 per eV per atom."]}, "run_times": {"this_property": ["Our DFT code, r²SCAN+rVV10 single point with Bader charges (12 atoms, 120 k-points): 36 s on 4 vCPUs (AMD EPYC)."]}}